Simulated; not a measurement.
{"formula": "W3MoSe4S4", "space_group": "P-6m2", "property": "surface energy and band edges", "of": {"face": "(0 0 0 1)", "terminations": ["Se, with Mo at 1.68 Å beneath it as cut", "S, with W at 1.54 Å, S at 3.09 Å, Se at 6.27 Å and W at 7.95 Å beneath it as cut"]}, "method": {"name": "r²SCAN+rVV10 on a slab, with HSE06 for the band edges that are marked so", "program": "dft", "known_error": "In our tests on ten faces, ionisation energies were on average 0.4 eV off in HSE06 and 0.8 in r²SCAN, and up to 1.1 and 1.7 too low (MgO), and seven faces' affinities 0.3 and 0.4 eV off on average, and up to 0.9 and 1.2; the surface energy is untested."}, "notes": ["Layers, chains or molecules can stay where they began, with forces under the limit, so the outer atoms' moves are unsure.", "The cut breaks no bond between nearest neighbours.", "The slab's two sides differ, so its energy and stress are their means, and any pair of numbers is in the order of the terminations.", "The slab is bare and stoichiometric. A learned potential (PET-OMat) chose its cut, and r²SCAN+rVV10 relaxed it from the crystal's own positions, with its middle held. A reconstruction may have been missed.", "The remaining notes are on the crystal's structure and ground state.", "With spin–orbit coupling a gap in r²SCAN+rVV10 is usually too narrow, so it needn't be nearer the real one than the gap without."], "caution": "Some of these results are doubtful; see the notes after them.", "structure": {"cell": {"a": 3.232, "c": 25.639}, "sites": [["W", "1a", 0, 0, 0], ["W", "2h", "1/3", "2/3", 0.2501], ["Mo", "1b", 0, 0, 0.5], ["Se", "2h", "1/3", "2/3", 0.0659], ["Se", "2h", "1/3", "2/3", 0.4344], ["S", "2g", 0, 0, 0.19], ["S", "2g", 0, 0, 0.3103]], "relaxed_in": "r²SCAN+rVV10", "starting_structure": "a calculated one from the Alexandria database", "slab": {"atoms": 24, "thickness_A": 51.3, "surface_cell": {"a": 3.23, "b": 3.23, "gamma": 120.0}}}, "values": {"mean_surface_energy_J_per_m2": 0.2, "cleavage_energy_meV_per_A2": 24.7, "ionisation_energy_eV": [5.19, 5.23], "electron_affinity_eV": [4.32, 4.36], "ionisation_energy_hse06_eV": [5.37, 5.39], "electron_affinity_hse06_eV": [4.16, 4.18], "mean_tensile_surface_stress_averaged_over_directions_N_per_m": 0.0, "outer_atoms_move_out_from_slab_middle_A": [{"Se": 0.01}, {"S": 0.01}]}, "ground_state": {"method": "r²SCAN+rVV10", "program": "dft", "energy_above_hull_meV_per_atom": 14, "magnetic_order": "none"}, "notes_on_the_results": {"notes": ["Those differ slightly, which adds to the error of any difference between the runs, and can by itself fail a check.", "The values leave out spin–orbit coupling, which takes the crystal's gap from 0.87 to 0.74 eV, and can move both band edges.", "Another cut of this face gives 0.2 J/m², as the mean of its two sides.", "The remaining notes are on the crystal's structure and ground state.", "The crystal's relaxation began in space group P3m1 with 12 atoms in the primitive cell, and ended within 0.03 Å of the higher symmetry of space group P-6m2.", "At its size, the gap in r²SCAN+rVV10 is typically 20 to 40% too narrow, by our tests, and can be under half the real one."]}, "run_times": {"this_property": ["The learned potential PET-OMat, first guess at the structure, which DFT may not use (12 atoms): 11 s on 4 vCPUs (AMD EPYC).", "The learned potential PET-OMat, screening and relaxations of candidate slabs, 2 runs: 2.7 min (at most 200 atoms, 1 face) and 7.5 min (at most 128 atoms, 14 faces) on 16 vCPUs (AMD EPYC).", "r²SCAN+rVV10 single point, 4 runs (24 atoms, 81 k-points, cell with vacuum): 12 to 15 s each on 16 vCPUs (AMD EPYC), summing to 52 s.", "r²SCAN+rVV10 single point, 5 runs (12 atoms): from 8 s (25 k-points, cell with vacuum) to 17 s (162 k-points) on 4 vCPUs (AMD EPYC), summing to 55 s.", "r²SCAN+rVV10 relaxation in a fixed cell, 4 runs (49 k-points, cell with vacuum): from 8 s (12 atoms, 3 steps) to 15 s (24 atoms, 2 steps) on 16 vCPUs (AMD EPYC), summing to 45 s.", "r²SCAN+rVV10 single point with band energies, 2 runs (24 atoms, 81 k-points, bands at 19 k-points, cell with vacuum): 20 to 21 s each on 16 vCPUs (AMD EPYC).", "r²SCAN+rVV10 single point with band energies (12 atoms, 162 k-points, bands at 1 k-point): 15 s on 4 vCPUs (AMD EPYC).", "HSE06 single point with band energies (12 atoms, 162 k-points, bands at 1 k-point): 96 s on 16 vCPUs (AMD EPYC).", "HSE06 single point (12 atoms, 162 k-points): 1.8 min on 16 vCPUs (AMD EPYC).", "HSE06 single point, 2 runs (12 atoms, 25 k-points, cell with vacuum): 18 to 20 s each on 16 vCPUs (AMD EPYC).", "Together these used 4.5 vCPU-hours.", "These runs were for 2 cuts of its faces together."]}}